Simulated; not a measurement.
{"formula": "Ti2AgZn", "space_group": "P4/mmm", "property": "electric field gradients and quadrupole couplings", "method": {"name": "r²SCAN", "program": "dft", "known_error": "In our tests on 74 crystals, none a known magnet or with a U, 83 quadrupole couplings lay typically 10% from the measured ones, but small ones can be far off, and in four salts with nearly degenerate d orbitals Fe's Mössbauer splittings were mostly 1.6 to 3 times too large."}, "notes": ["The gradients are for atoms at rest. Vzz is the tensor's principal value of largest size. A coupling is the size of eQVzz/h, for the isotope's tabulated quadrupole moment Q (Stone, IAEA, INDC(NDS)-0833, 2021).", "The gradients are those of the magnetic state, whose order, uneven filling of the orbitals or slight distortion can give a site a gradient or an asymmetry that the structure's symmetry forbids. Where it makes a site's atoms differ, the largest is given. An NQR line leaves out the hyperfine field of that order, which would split it.", "The remaining notes are on the crystal's structure and ground state.", "r²SCAN can give a metal moments that are too large, or that the real one lacks, and can choose the wrong order."], "caution": "Some of these results are doubtful; see the notes after them.", "structure": {"cell": {"a": 2.841, "c": 8.037}, "sites": [["Ti", "2g", 0, 0, 0.2631], ["Ag", "1c", 0.5, 0.5, 0], ["Zn", "1d", 0.5, 0.5, 0.5]], "relaxed_in": "r²SCAN", "starting_structure": "a calculated one from the Alexandria database"}, "values": {"sites": {"Ti": {"Vzz_1e21_V_per_m2": 2.04, "asymmetry": 0.0, "isotope": "49Ti", "quadrupole_coupling_size_MHz": 12.2, "highest_NQR_line_MHz": 2.61}, "Ag": {"Vzz_1e21_V_per_m2": -6.31, "asymmetry": 0.0}, "Zn": {"Vzz_1e21_V_per_m2": -4.66, "asymmetry": 0.0, "Vzz_axis": "along c", "isotope": "67Zn", "quadrupole_coupling_size_MHz": 13.8, "highest_NQR_line_MHz": 4.13}}}, "ground_state": {"method": "r²SCAN", "program": "dft", "energy_above_hull_meV_per_atom": 60, "magnetic_order": "antiferromagnetic"}, "notes_on_the_results": {"notes": ["At Ti and Ag, a coarser mesh of k-points may change the gradient by up to a quarter, or by 0.04 × 10²¹ V/m² where it is small."]}, "run_times": {"this_property": ["r²SCAN single point with electric field gradients, 2 runs (4 atoms, spin-polarised): 79 s (6,174 k-points) and 1.7 min (15,680 k-points) on 16 vCPUs (Intel Xeon)."]}}